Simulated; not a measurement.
{"formula": "SrMoCoP2", "space_group": "I-4m2", "property": "magnetocrystalline anisotropy and orbital moments", "method": {"name": "r²SCAN with spin–orbit coupling, in the projected form, by second variation, summed by tetrahedra", "program": "dft", "known_error": "On 20 ferromagnetic metals in our tests, given their measured structures and orders, it had the measured easy direction for 16 and the anisotropy constant within a factor of two for 10, but another order can reverse its sign. r²SCAN has no unique form for spins that can tilt. On 60 random magnets with small cells, in the DFT code but with smearing, older PAW data and coarser k-meshes, the spin–orbit part in its multicollinear form, which we trust less, differed from the projected form's by a median of 21%, and had the other sign for 6. In the projected form, second variation came within 10% of self-consistent runs for 56 of the 58 of those that had both."}, "notes": ["In the calculated order, spins are opposed in all of the Co–Co pairs at 3.89 Å and in none at 5.50 Å. The real crystal's pattern can be another.", "The anisotropy is for 0 K, and includes the dipolar energy. We haven't tested the orbital moments against measurements.", "The remaining notes are on the crystal's structure and ground state.", "r²SCAN puts the magnetic metals Cr, Fe and Co too low in energy beside many of their compounds, so one that has been made can seem unstable, most of all where that element is among its competing phases.", "r²SCAN can give a metal moments that are too large, or that the real one lacks, and can choose the wrong order."], "values": {"anisotropy_constant_MJ_per_m3": 0.19, "anisotropy_energy_meV_per_magnetic_atom": 0.11, "easy_axis": "[110]", "hard_axis": "c", "direction_is_clear_of_the_k_point_error": true, "orbital_moments_μB": {"spins along [110]": {"Mo": -0.005, "Co": 0.083}, "spins along [1 −1 0]": {"Mo": 0.006, "Co": 0.08}}}, "structure": {"cell": {"a": 3.89, "c": 12.224}, "sites": [["Sr", "2a", 0, 0, 0], ["Mo", "2c", 0, 0.5, 0.25], ["Co", "2d", 0, 0.5, 0.75], ["P", "4e", 0, 0, 0.3559]], "relaxed_in": "r²SCAN", "starting_structure": "a calculated one from the Alexandria database"}, "ground_state": {"method": "r²SCAN", "program": "dft", "energy_above_hull_meV_per_atom": 78, "magnetic_order": "antiferromagnetic"}, "notes_on_the_results": {"notes": ["Spin–orbit coupling is added to the collinear state by second variation. In r²SCAN the spin moments within atomic spheres are Co ±1.16 μB.", "The easiest direction is [110]. Spins along [1 −1 0] cost 0.109 meV per magnetic atom more, and along c, the hardest, 0.267. The barrier between the first two is K = 0.188 MJ/m³, to within about 0.033 from the k-points and how they are summed. The order has less symmetry than the crystal, and this is for the domain whose spins are reversed by the shortest step along [1 −1 1] and kept by that along [111].", "In meV per magnetic atom, the energy along [1 −1 0] less that along [110] is made of +0.145 from spin–orbit coupling in second variation with smearing, −0.036 from removing the smearing and +0.000 from the dipolar fields between the atoms (without a sample's shape). Half the change in each element's spin–orbit energy is Sr +0.000, Mo +0.074, Co +0.068, P +0.001. That splits what two elements cause together equally between them, and would add up to the first part if second order were exact.", "Orbital moments are means over a site's atoms, projected on orthogonalised (Löwdin) atomic orbitals, in second variation, and positive where parallel to the atom's spin.", "The dipolar part is summed over the spin density of the run without spin–orbit coupling. It leaves out each atom's field on itself, taking an atom to be all the points that lie nearest to it.", "In its projected form, r²SCAN sees the spin density only along the direction that is being tested, so a tilt of the spins away from that direction has no exchange field.", "The finest k-mesh has 2,400 points. The directions' energies are summed on it by tetrahedra, which have no smearing but converge more slowly with the k-mesh. The density, the spin and orbital moments and the elements' shares have a Gaussian smearing of 0.1 eV. The PAW data and the cutoff, of 561 eV, are the defaults of the DFT code."]}, "run_times": {"this_property": ["r²SCAN single point (10 atoms, 300 k-points, spin-polarised): 39 s on 4 vCPUs (Intel Xeon).", "NumPy and SciPy, dipolar sum over the spin density: 5 s on 4 vCPUs (Intel Xeon).", "r²SCAN single point with force-theorem magnetic anisotropy, continued from the converged state (10 atoms, 300 k-points, 2,400-point k-mesh for the non-self-consistent bands, spin-polarised): 9.0 min on 4 vCPUs (Intel Xeon).", "Together these used 39 vCPU-minutes."]}}